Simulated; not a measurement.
{"formula": "Sn2BiTe", "space_group": "I4_1/amd", "property": "orbital make-up of the electronic states", "method": {"name": "r²SCAN+rVV10, with Löwdin's projections of the states", "program": "our DFT code", "known_error": "In our tests on 61 crystals, our DFT code and VASP agreed within 0.05 eV on a centre and 1 point on a share nine times in ten, but another choice of orbitals often changes a share by 10 to 60% of itself, and typically moves a centre by 0.1 eV, or by 0.3 for an early metal's d and 0.7 for a metal's p."}, "notes": ["Our DFT code projects the states on free atoms' orbitals, made orthogonal by Löwdin's method, and our own script averages over energy, so counts and shares are approximate.", "A shell's centre is the mean energy of the middle 80% of its filled states, over all its element's atoms, and its marks are the means around their 10% and 90% points. Its count includes its share of the bonds, so a formally empty shell has one too.", "Energies are from the Fermi level, and states are counted down to −17 eV. A shell may have gaps between its marks, so its centre is a mean and needn't be a level. Weight in a distant band can pull a mark far out, and the centre too.", "Densities of states are of both spins, and are converged to about 5%, except beside narrow peaks and in dips. Those at the Fermi level are averaged over about 0.1 eV, so beside a steep edge they take in its tail.", "The rest of the states lies in shells that aren't named, such as most elements' outer s, or in no orbital, as between the atoms.", "These states are calculated without spin–orbit coupling, which would split Bi 6p, Sn 5p and Te 5p."], "structure": {"origin_choice": 2, "cell": {"a": 6.268, "c": 12.63}, "sites": [["Sn", "8e", 0, 0.25, 0.1235], ["Bi", "4a", 0, 0.75, 0.125], ["Te", "4b", 0, 0.25, 0.375]], "relaxed_in": "r²SCAN+rVV10", "starting_structure": "a calculated one from the Alexandria database"}, "values": {"filled_shells": {"Sn 5s": {"electrons_per_atom": 1.7, "centre_eV": -6.6, "lower_mark_eV": -9.7, "upper_mark_eV": -1.6}, "Sn 5p": {"electrons_per_atom": 2.2, "centre_eV": null, "lower_mark_eV": null, "upper_mark_eV": -0.8}, "Bi 6s": {"electrons_per_atom": 1.8, "centre_eV": -10.88, "lower_mark_eV": -12.0, "upper_mark_eV": -5.8}, "Bi 6p": {"electrons_per_atom": 3.2, "centre_eV": -2.78, "lower_mark_eV": -7.3, "upper_mark_eV": -0.6}, "Te 5s": {"electrons_per_atom": 1.8, "centre_eV": -11.56, "lower_mark_eV": -12.5, "upper_mark_eV": -7.1}, "Te 5p": {"electrons_per_atom": 4.2, "centre_eV": -3.13, "lower_mark_eV": -6.6, "upper_mark_eV": -1.1}}, "states_at_the_fermi_level_per_eV_per_atom": 0.46, "mean_states_per_eV_per_atom_in_ranges_from_the_fermi_level": {"−1.5 to 0 eV": 0.49, "−0.3 to 0 eV": 0.49, "0 to 0.3 eV": 0.46, "0 to 1.5 eV": 0.41}, "shares_at_the_fermi_level_percent": {"Bi 6p": 32, "Sn 5p": 28, "Te 5p": 19, "Sn 5s": 16, "Bi 6s": 2, "Te 5s": 1, "the rest": 2}, "states_at_the_fermi_level_per_eV_per_atom_of_its_element": {"Sn 5s": 0.15, "Sn 5p": 0.26, "Bi 6s": 0.028, "Bi 6p": 0.59, "Te 5s": 0.021, "Te 5p": 0.34}}, "ground_state": {"method": "r²SCAN+rVV10", "program": "our DFT code", "energy_above_hull_meV_per_atom": 63, "magnetic_order": "none"}, "notes_on_the_results": {"notes": ["Part of Sn 5p lies far down, among the s bands, which pull its lower mark down to −10.3 eV, and can pull its centre too, which comes out at −3.41 eV, so neither is given as a value.", "Within 1.5 eV of the Fermi level the density of states, per eV and atom and averaged over about 0.1 eV, is highest (0.75) at +1.35 eV. Within 1.5 eV of the Fermi level it is lowest (0.042) at +0.70 eV.", "The remaining notes are on the crystal's structure and ground state.", "The crystal's relaxation began in space group Pmna with 16 atoms in the primitive cell, and ended within 0.03 Å of the higher symmetry of space group I4_1/amd."]}, "run_times": {"this_property": ["Our DFT code, r²SCAN+rVV10 single point with density of states (8 atoms, 7×7×7 k-mesh, 12×12×12 k-mesh for the density of states): 42 s on 16 vCPUs (Intel Xeon)."]}}